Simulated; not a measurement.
{"formula": "TlAgTe2", "space_group": "I-4m2", "property": "the band gap in the modified Becke–Johnson potential, a semilocal stand-in for a hybrid", "method": {"name": "the mBJ potential, starting from the crystal as relaxed in r²SCAN+rVV10", "program": "VASP 6.6.1", "run_in": "mBJ", "in_general": "Tran and Blaha's potential (2009) is made for gaps. It is self-consistent on the ground state's structure and magnetic order, without spin–orbit coupling. In our tests against measured gaps, it erred by 0.2 eV without bias for 29 common s–p semiconductors, where r²SCAN was 0.55 too low. mBJ averaged 0.7 too low for wide-gap insulators, 0.4 for empty d shells and 1.3 for copper(I). Open d shells can be far off. VASP gives the potential and its levels, and our own scripts find the band edges.", "caveats": ["The authors of mBJ fitted its two parameters to the measured band gaps of 23 solids, and this crystal may have been among them."]}, "caution": "Some of these results are doubtful; see the notes after them.", "structure": {"cell": {"a": 3.516, "c": 18.803}, "sites": [["Tl", "2a", 0, 0, 0], ["Ag", "2c", 0, 0.5, 0.25], ["Te", "4e", 0, 0, 0.3653]], "relaxed_in": "r²SCAN+rVV10", "starting_structure": "a calculated one from the Materials Project"}, "values": {"band_gap_in_mBJ_in_eV": 0, "excess_of_the_least_direct_gap_over_the_band_gap_in_mBJ_in_eV": null}, "notes_on_the_results": {"notes": ["Band gap in mBJ, by VASP, on the structure that r²SCAN+rVV10 gave: none, so it is a metal. It was run without spin, as the ground state has no moments, so a gap that needs moments, as a Mott insulator's does, would be missed.", "The potential's strength c, which follows from the cell's mean of |∇ρ|/ρ, is 1.21. Becke and Johnson's own potential has c = 1.", "Band gap in r²SCAN+rVV10 itself, by our DFT code in the ground state: none, so it is a metal."], "on_the_method": {"caveats": ["This structure dates from 1964 and is doubtful: its published cell changes greatly when it is relaxed."]}}, "run_times": {"this_calculation": ["VASP, mBJ ground state and band-edge search (4 atoms, 243 k-points): 1.8 min on 16 vCPUs (AMD EPYC)."]}}